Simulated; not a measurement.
{"formula": "Bi3AsS6", "space_group": "P2_1/m", "property": "one free layer's structure and bands, and the energy to peel it off the crystal", "method": {"name": "r²SCAN+rVV10, with HSE06 for the gap that is marked so", "program": "dft", "known_error": "In our tests its exfoliation energies lay within the wide scatter of measurements for three crystals and 35% under the one measurement for a fourth, the gaps of 11 monolayers were on average a fifth narrower than tunnelling spectra give on a substrate (which itself narrows them), and the ionisation energies of three dichalcogenides were within 0.15 eV of the usual values on a substrate, so that with the narrow gaps their affinities came out 0.4 to 0.6 eV too large, while wide-gap BN's ionisation energy was 1.5 eV too small. Those tests were all without HSE06."}, "notes": ["X lies along the layer's a, and Y along its b.", "The layer's other figures leave out spin–orbit coupling.", "The layer was relaxed with about 14 Å of vacuum between its images, keeping its symmetry, and wasn't tested for distortions or unstable vibrations. Its cell is converged to about 0.3% by its stress, with any steps made between relaxations in fixed cells.", "The space group and the ground state are the bulk crystal's, as are the sizes of the errors in the later notes, though their warnings about the method hold for the layer too.", "The remaining notes are on the crystal's structure and ground state.", "The ground state's two gaps alone don't show whether spin–orbit coupling has inverted the bands.", "Without spin–orbit coupling, the gap in r²SCAN+rVV10 of a compound of Pb, Bi or Po can be far wider than the real one, as it is in PbTe and Bi₂Te₃."], "caution": "Some of these results are doubtful; see the notes after them.", "values": {"exfoliation_energy_meV_per_Å2": 43.3, "exfoliation_energy_meV_per_atom": 99, "exfoliation_energy_without_relaxing_the_layer_meV_per_Å2": 68.3, "layer_band_gap_eV": 1.22, "layer_gap_is_direct": null, "layer_least_direct_gap_eV": 1.24, "layer_least_direct_gap_at": "a point 0.7 of the way from Γ to Y", "layer_band_gap_hse06_eV": 1.7, "layer_band_gap_with_spin_orbit_eV": 1.09, "layer_ionisation_energy_eV": 5.55, "layer_electron_affinity_eV": 4.33, "layer_magnetic_order": "none", "layer_thickness_between_outermost_nuclei_Å": 10.16, "layer_strain_when_freed_percent": {"least": -1.1, "greatest": 1.6}, "layer_spacing_in_the_crystal_Å": 11.26, "shortest_contact_between_layers_Å": 3.27}, "structure": {"free_layer": {"layer_group_in_its_standard_setting": "p2_1/m11", "cell": {"a": 3.833, "b": 11.978, "gamma": 90.0}, "columns": ["element", "x", "y", "height_Å"], "atoms": [["Bi", 0.25, 0.1139, -5.082], ["Bi", 0.75, 0.007, -1.748], ["Bi", 0.25, 0.6138, -1.064], ["Bi", 0.75, 0.3862, 1.064], ["Bi", 0.25, 0.993, 1.748], ["Bi", 0.75, 0.8861, 5.082], ["As", 0.75, 0.4063, -3.401], ["As", 0.25, 0.5937, 3.401], ["S", 0.75, 0.9679, -4.97], ["S", 0.25, 0.396, -4.884], ["S", 0.75, 0.593, -3.145], ["S", 0.25, 0.159, -2.599], ["S", 0.25, 0.3977, -0.967], ["S", 0.25, 0.873, -0.42], ["S", 0.75, 0.127, 0.42], ["S", 0.75, 0.6023, 0.967], ["S", 0.75, 0.841, 2.599], ["S", 0.25, 0.407, 3.145], ["S", 0.75, 0.604, 4.884], ["S", 0.25, 0.0321, 4.97]], "relaxed_in": "r²SCAN+rVV10"}, "bulk_crystal": {"cell": {"a": 11.838, "b": 3.875, "c": 11.789, "beta": 108.04}, "sites": [["Bi", "2e", 0.0411, 0.25, 0.3344], ["Bi", "2e", 0.4315, 0.25, 0.8499], ["Bi", "2e", 0.6553, 0.25, 0.5718], ["As", "2e", 0.8092, 0.25, 0.0406], ["S", "2e", 0.0577, 0.25, 0.8986], ["S", "2e", 0.2282, 0.25, 0.2622], ["S", "2e", 0.3945, 0.25, 0.0667], ["S", "2e", 0.4352, 0.25, 0.6079], ["S", "2e", 0.7528, 0.25, 0.2061], ["S", "2e", 0.8723, 0.25, 0.5096]], "relaxed_in": "r²SCAN+rVV10", "starting_structure": "a calculated one from the Alexandria database"}}, "ground_state": {"method": "r²SCAN+rVV10", "program": "dft", "energy_above_hull_meV_per_atom": 71, "magnetic_order": "none"}, "notes_on_the_results": {"notes": ["The layer changes its shape when it's freed, with atoms moving by up to 1.2 Å.", "The layer's gap comes out indirect, with its valence top at a point 0.1 of the way from Γ to S and its conduction bottom at Y, but by under 0.1 eV, too little for the method to settle.", "In HSE06, by the DFT code, at the same positions and without spin–orbit coupling, the layer's gap is 1.70 eV, direct or nearly so. The crystal's gap in HSE06 is 1.06 eV.", "In the DFT code's r²SCAN+rVV10, the layer's gap is 1.09 eV with spin–orbit coupling and 1.22 eV without.", "The shortest contact between the crystal's layers is Bi–S, which may be partly a chemical bond, unlike those in the van der Waals crystals of our tests.", "The longer bonds between the layers would make the crystal count as three-dimensional if all were about 0.1 Å shorter, so calling it layered says little about how firmly the layers hold."]}, "run_times": {"this_property": ["r²SCAN+rVV10 single point, 12 runs (20 atoms): from 7 s to 27 s (both of those: 96 k-points) on 16 vCPUs, summing to 2.8 min.", "r²SCAN+rVV10 single point, 2 runs (20 atoms, cell with vacuum): 18 s (8 k-points) and 26 s (12 k-points) on 4 vCPUs (AMD EPYC).", "r²SCAN+rVV10 relaxation in a fixed cell, 4 runs (20 atoms, 24 k-points, cell with vacuum): from 19 s (7 steps) to 35 s (13 steps) on 16 vCPUs (AMD EPYC), summing to 95 s.", "r²SCAN+rVV10 single point with band energies, 4 runs (20 atoms, cell with vacuum): from 14 s (10 k-points, bands at 38 k-points) to 36 s (12 k-points, bands at 38 k-points) on 16 vCPUs, summing to 83 s.", "HSE06 single point with band energies, 2 runs (20 atoms): 27 s (36 k-points, bands at 3 k-points) and 32 s (6 k-points, bands at 4 k-points, cell with vacuum) on 32 vCPUs (AMD EPYC).", "r²SCAN+rVV10+SOC single point with band energies, 2 runs (20 atoms, 8 k-points, cell with vacuum): 27 s (with a search for the band edges over many further k-points) and 54 s (bands at 15 k-points) on 16 vCPUs.", "Together these used 2.5 vCPU-hours."]}}